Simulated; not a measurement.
{"formula": "Bi2Cu(SeO3)4", "space_group": "P2_1/c", "property": "band gap", "method": {"name": "HSE06, without phonons or spin–orbit coupling, but for the values that name the coupling", "program": "dft", "known_error": "In our tests on nine magnetic oxides of copper, HSE06's gap was always wider than the measured one, by 1.4 eV on average."}, "notes": ["The least direct gap is taken within one spin.", "Excitations within a partly filled d shell can absorb light far below this gap.", "That is with the moments along c, and is only an estimate, since a magnet's band edges may be other states in the two methods.", "Coordinates of k are in the reciprocal axes of the conventional cell.", "The remaining notes are on the crystal's structure and ground state.", "r²SCAN can choose the wrong magnetic order, or give one to a crystal that really has none."], "caution": "The crystal's structure or ground state is in some doubt; see the notes after the results.", "structure": {"cell": {"a": 10.625, "b": 7.289, "c": 8.163, "beta": 110.78}, "sites": [["Bi", "4e", 0.4017, 0.1196, 0.2517], ["Cu", "2a", 0, 0, 0], ["Se", "4e", 0.1314, 0.1659, 0.3864], ["Se", "4e", 0.3096, 0.672, 0.3576], ["O", "4e", 0.0476, 0.1321, 0.8276], ["O", "4e", 0.1471, 0.1117, 0.1872], ["O", "4e", 0.2959, 0.2247, 0.4784], ["O", "4e", 0.3151, 0.6155, 0.5623], ["O", "4e", 0.408, 0.5158, 0.306], ["O", "4e", 0.42, 0.6441, 0.9172]], "relaxed_in": "r²SCAN", "starting_structure": "a calculated one from the Materials Project"}, "values": {"band_gap_eV": 3.82, "gap_type": "between opposite spins", "valence_top_at": "zone-boundary point k = (0, 0.5, 0.5)", "conduction_bottom_at": "Γ", "least_direct_gap_eV": 3.97, "least_direct_gap_at": "zone-boundary point k = (0.5, 0, 0)", "band_gap_with_spin_orbit_eV": 3.8, "sizes_of_the_largest_moments_within_atomic_spheres_μB": {"Cu": 0.74}}, "ground_state": {"method": "r²SCAN", "program": "dft", "energy_above_hull_meV_per_atom": 0, "band_gap_eV": 1.66, "band_gap_with_spin_orbit_eV": 1.64, "magnetic_order": "ferromagnetic", "kind_of_order_is_decided_in_this_method": false}, "notes_on_the_results": {"notes": ["The valence top is in the majority spin, and the conduction bottom in the other.", "The gap with spin–orbit coupling is HSE06's, less the 0.02 eV that the coupling takes from the gap in r²SCAN on this structure.", "The remaining notes are on the crystal's structure and ground state.", "The magnetic order is undecided, since the lowest states are too close to rank with confidence."]}, "run_times": {"this_property": ["HSE06 single point with band energies (38 atoms, 18 k-points, bands at 6 k-points, spin-polarised): 2.1 min on 32 vCPUs (AMD EPYC)."]}}